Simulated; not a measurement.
{"formula": "BaCeGeO5", "space_group": "C2/c", "property": "band gap", "method": {"name": "HSE06, without phonons or spin–orbit coupling, but for the values that name the coupling", "program": "dft", "known_error": "In our three tests on gaps that end in an empty f level, HSE06 without spin–orbit coupling lay 0 to 1.1 eV above the measured optical gap."}, "notes": ["The change that spin–orbit coupling makes to the gap is from HSE06 made self-consistent with it."], "values": {"band_gap_eV": 4.2, "gap_type": "direct", "valence_top_at": "Γ", "conduction_bottom_at": "Γ", "least_direct_gap_eV": 4.2, "band_gap_with_spin_orbit_eV": 4.07, "least_direct_gap_with_spin_orbit_eV": 4.07}, "structure": {"cell": {"a": 7.278, "b": 9.985, "c": 7.825, "beta": 111.59}, "sites": [["Ba", "4e", 0, 0.338, 0.25], ["Ce", "4a", 0, 0, 0], ["Ge", "4e", 0, 0.6838, 0.25], ["O", "4e", 0, 0.0786, 0.25], ["O", "8f", 0.1001, 0.2135, 0.6214], ["O", "8f", 0.1761, 0.4244, 0.905]], "relaxed_in": "r²SCAN", "starting_structure": "a calculated one from the Alexandria database"}, "ground_state": {"method": "r²SCAN", "program": "dft", "energy_above_hull_meV_per_atom": 62, "band_gap_eV": 2.49, "magnetic_order": "none"}, "run_times": {"this_property": ["HSE06 single point with band energies, 2 runs (16 atoms, bands at 6 k-points): 1.7 min (3×3×3 k-mesh) and 3.4 min (45 k-points) on 16 vCPUs (Intel Xeon).", "r²SCAN+SOC single point with band energies (16 atoms, 24 k-points, with a search for the band edges over many further k-points): 77 s on 16 vCPUs (Intel Xeon).", "HSE06+SOC single point with band energies (16 atoms, 3×3×3 k-mesh, bands at 1 k-point): 7.3 min on 32 vCPUs (Intel Xeon).", "Together these used 5.6 vCPU-hours."]}}